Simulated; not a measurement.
{"formula": "Hf3TaNi12", "space_group": "P4/mmm", "property": "orbital make-up of the electronic states", "method": {"name": "r²SCAN, with Löwdin's projections of the states", "program": "our DFT code", "known_error": "In our tests on 61 crystals, our DFT code and VASP agreed within 0.05 eV on a centre and 1 point on a share nine times in ten, but another choice of orbitals often changes a share by 10 to 60% of itself, and typically moves a centre by 0.1 eV, or by 0.3 for an early metal's d and 0.7 for a metal's p."}, "notes": ["Our DFT code projects the states on free atoms' orbitals, made orthogonal by Löwdin's method, and our own script averages over energy, so counts and shares are approximate.", "A shell's centre is the mean energy of the middle 80% of its filled states, over all its element's atoms, and its marks are the means around their 10% and 90% points. Its count includes its share of the bonds, so a formally empty shell has one too.", "Energies are from the Fermi level, and states are counted down to −12 eV, or −17 for Hf 5d and Ta 5d. A shell may have gaps between its marks, so its centre is a mean and needn't be a level. Weight in a distant band can pull a mark far out, and the centre too.", "Densities of states are of both spins, and are converged to about 5%, except beside narrow peaks and in dips. Those at the Fermi level are averaged over about 0.1 eV, so beside a steep edge they take in its tail.", "The rest of the states lies in shells that aren't named, such as most elements' outer s, or in no orbital, as between the atoms. Most metals' empty p shells aren't projected on, so their neighbours' counts and shares take in part of that weight.", "These states are calculated without spin–orbit coupling, which would split Hf 5d and Ta 5d."], "values": {"filled_shells": {"Hf 5d": {"electrons_per_atom": 3.2, "centre_eV": -4.1, "lower_mark_eV": -5.8, "upper_mark_eV": -2.1}, "Ta 5d": {"electrons_per_atom": 4.1, "centre_eV": -4.2, "lower_mark_eV": -5.9, "upper_mark_eV": -1.5}, "Ni 3d": {"electrons_per_atom": 8.8, "centre_eV": -2.94, "lower_mark_eV": -4.6, "upper_mark_eV": -1.7}}, "states_at_the_fermi_level_per_eV_per_atom": 0.73, "mean_states_per_eV_per_atom_in_ranges_from_the_fermi_level": {"−1.5 to 0 eV": 0.37, "−0.3 to 0 eV": 0.26, "0 to 0.3 eV": 1.7, "0 to 1.5 eV": 1.08}, "shares_at_the_fermi_level_percent": {"Ni 3d": 43, "Ta 5d": 21, "Hf 5d": 10, "the rest": 26}, "states_at_the_fermi_level_per_eV_per_atom_of_its_element": {"Hf 5d": 0.37, "Ta 5d": 2.46, "Ni 3d": 0.42}}, "structure": {"cell": {"a": 3.688, "c": 14.712}, "sites": [["Hf", "1a", 0, 0, 0], ["Hf", "2g", 0, 0, 0.2513], ["Ta", "1b", 0, 0, 0.5], ["Ni", "1c", 0.5, 0.5, 0], ["Ni", "1d", 0.5, 0.5, 0.5], ["Ni", "2h", 0.5, 0.5, 0.2531], ["Ni", "4i", 0, 0.5, 0.1262], ["Ni", "4i", 0, 0.5, 0.3795]], "relaxed_in": "r²SCAN", "starting_structure": "a calculated one from the Alexandria database"}, "ground_state": {"method": "r²SCAN", "program": "our DFT code", "energy_above_hull_meV_per_atom": 72, "magnetic_order": "none"}, "notes_on_the_results": {"notes": ["Within 1.5 eV of the Fermi level the density of states, per eV and atom and averaged over about 0.1 eV, is highest (1.86) at +0.20 eV. It stays above half of that from +0.03 to +0.97 eV. Within 1.5 eV of the Fermi level it is lowest (0.032) at −0.50 eV."]}, "run_times": {"this_property": ["Our DFT code, r²SCAN single point with density of states (16 atoms, 300 k-points, 1,620-point k-mesh for the density of states): 74 s on 16 vCPUs (Intel Xeon)."]}}